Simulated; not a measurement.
{"formula": "Li2RhF6", "space_group": "P4_2/mnm", "property": "vacancy", "of": {"defect": "F vacancy", "site": ["F", "8j", 0.3042, 0.3042, 0.3401], "charge": 0}, "method": {"name": "r²SCAN supercell, relaxed in a fixed cell", "program": "dft", "known_error": "In 25 pure metals the vacancy's energy was 0.3 eV from the measured one on average and up to 1.1 eV off, and five vacancies other than O's in compounds with a gap were 0.2 to 1.1 eV too low; no alloy or metallic compound was checked, and of magnetic compounds only two oxides, whose O vacancies were 0.3 and 0.9 eV too high."}, "notes": ["It is in a ferromagnetic supercell of 90 atoms that repeats every 10.1 Å.", "In the compound the chemical potential of F is at most its element's, and wherever it is lower, the vacancy costs less by as much.", "This functional tends to spread electrons that may really be localised, with a distortion and a deep level, and no starting structure was made to localise a single one.", "Only the neutral defect was calculated, though in a crystal with a gap a charged one may cost less.", "An element's sites are numbered in the order in which the structure lists them.", "The remaining notes are on the crystal's structure and ground state.", "r²SCAN can choose the wrong magnetic order, or give one to a crystal that really has none."], "caution": "The crystal's structure or ground state is in some doubt; see the notes after the results.", "structure": {"cell": {"a": 4.609, "c": 9.041}, "sites": [["Li", "4e", 0, 0, 0.3335], ["Rh", "2a", 0, 0, 0], ["F", "4f", 0.2917, 0.2917, 0], ["F", "8j", 0.3042, 0.3042, 0.3401]], "relaxed_in": "r²SCAN", "starting_structure": "a measured one from the Crystallography Open Database"}, "values": {"formation_energy_with_its_atom_put_in_its_element_eV": 3.13, "the_same_with_no_atom_moved_eV": 3.62, "element_as": "F₂ molecules", "change_of_net_moment_muB": -1.0}, "ground_state": {"method": "r²SCAN", "program": "dft", "energy_above_hull_meV_per_atom": 0, "magnetic_order": "ferromagnetic", "kind_of_order_is_decided_in_this_method": false}, "notes_on_the_results": {"notes": ["Of the sites that DFT relaxed, the cheapest is F2.", "Relaxing moves the nearest atoms: 1 Rh by 0.05 Å outwards; 2 Li by 0.27 Å outwards.", "The crystal's gap in r²SCAN is 0.29 eV, and the vacancy leaves 1.0 electrons in the conduction band or near it. In so small a cell, the vacancy's energy can lie 0.5 eV from a lone one's.", "The vacancy is set against the supercell relaxed without it, which lies 0.07 eV under the undistorted crystal. A learned potential (PET-OMat) gave DFT its first guesses, and found no other low minimum by pushing the atoms around this vacancy. Also relaxed: F1, 0.12 eV higher (its largest move is Li's 0.32 Å and its highest filled level lies about 0.3 eV above the valence band).", "The remaining notes are on the crystal's structure and ground state.", "The magnetic order is undecided, since the lowest states are too close to rank with confidence.", "The gap depends on the order: in r²SCAN and on the same k-points, another state, with opposed spins and no net moment, has a gap that is 0.16 eV wider.", "Without a U, the gap in r²SCAN of a compound with moments on an open d shell can be several times too narrow.", "The ground state leaves out spin–orbit coupling, which is strong on Rh, and can change or remove the moments, and with them the order and any gap."]}, "run_times": {"this_property": ["The learned potential PET-OMat, relaxations of a supercell with a vacancy (89 atoms, 2 defect positions): 2.0 min on 16 vCPUs (AMD EPYC).", "r²SCAN relaxation in a fixed cell, 5 runs (18 k-points, spin-polarised): from 2.3 min (89 atoms, 2 steps) to 13 min (89 atoms, 12 steps) on 16 vCPUs (AMD EPYC), summing to 31 min.", "r²SCAN single point, 11 runs (spin-polarised): from 20 s (18 atoms, 240 k-points) to 9.3 min (89 atoms, 48 k-points) on 16 vCPUs (AMD EPYC), summing to 40 min.", "r²SCAN single point (18 atoms, 90 k-points, spin-polarised): 34 s on 4 vCPUs (AMD EPYC).", "Together these used 19 vCPU-hours.", "Its runs, timed or not, include those on the perfect crystal, but not any shared ones behind its element's energy."]}}